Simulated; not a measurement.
{"formula": "MoFe2", "space_group": "Fd-3m", "property": "Bader charges", "method": {"name": "r²SCAN, with Bader's analysis of the density", "program": "our DFT code", "known_error": "In our tests on over 100 crystals, our DFT code's and VASP's mean charges of an element differed by 0.01 e in the median, and by about 0.3 e at most, in perchlorates, where our DFT code's match a calculation with all the electrons."}, "notes": ["A Bader charge is not an oxidation state: in a salt it's usually smaller, and in an alloy it also counts how the atoms share the space.", "Our own script averages the atoms' charges, and gives any maximum of the density on a bond between two like atoms of a non-metal or metalloid to those atoms.", "Electrons between the atoms, as in an electride, count as an atom's unless the density has a maximum there.", "The remaining notes are on the crystal's structure and ground state.", "r²SCAN puts the magnetic metals Cr, Fe and Co too low in energy beside many of their compounds, so one that has been made can seem unstable, most of all where that element is among its competing phases.", "r²SCAN can give a metal moments that are too large, or that the real one lacks, and can choose the wrong order."], "caution": "The crystal's structure or ground state is in some doubt; see the notes after the results.", "structure": {"origin_choice": 2, "cell": {"a": 6.78}, "sites": [["Mo", "8a", 0.125, 0.125, 0.125], ["Fe", "16d", 0.5, 0.5, 0.5]], "relaxed_in": "r²SCAN", "starting_structure": "a calculated one from the Open Quantum Materials Database"}, "values": {"mean_charges_e": {"Mo": 0.32, "Fe": -0.16}, "mean_basin_volumes_Å3": {"Mo": 15.7, "Fe": 11.6}}, "ground_state": {"method": "r²SCAN", "program": "our DFT code", "energy_above_hull_meV_per_atom": 149, "magnetic_order": "ferromagnetic"}, "notes_on_the_results": {"notes": ["The remaining notes are on the crystal's structure and ground state.", "Another structure of this formula, one from the Materials Project in space group P6_3/mmc, lies 8 meV per atom below the crystal."]}, "run_times": {"this_property": ["Our DFT code, r²SCAN single point with Bader charges (6 atoms, 12×12×12 k-mesh, spin-polarised): 32 s on 4 vCPUs (Intel Xeon)."]}}